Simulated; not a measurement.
{"formula": "Rb2Cr3MoF12", "space_group": "C2/m", "property": "Bader charges", "method": {"name": "r²SCAN+U (U = 1 eV on Cr and 2.7 eV on Mo), with Bader's analysis of the density", "program": "our DFT code", "known_error": "In our tests on over 100 crystals, our DFT code's and VASP's mean charges of an element differed by 0.01 e in the median, and by about 0.3 e at most, in perchlorates, where our DFT code's match a calculation with all the electrons."}, "notes": ["Sites are numbered by element in the order of the structure's list, and are given only where an element's atoms differ by 0.05 e or more.", "A Bader charge is not an oxidation state: in a salt it's usually smaller, and in an alloy it also counts how the atoms share the space.", "Our own script averages the atoms' charges, and gives any maximum of the density on a bond between two like atoms of a non-metal or metalloid to those atoms.", "Electrons between the atoms, as in an electride, count as an atom's unless the density has a maximum there.", "The remaining notes are on the crystal's structure and ground state.", "r²SCAN+U can choose the wrong magnetic order, or give one to a crystal that really has none.", "With a U, an order of the d orbitals can distort a crystal far more than it really does."], "caution": "The crystal's structure or ground state is in some doubt; see the notes after the results.", "values": {"mean_charges_e": {"Rb": 0.94, "Cr": 1.78, "Mo": 2.16, "F": -0.78}, "charges_of_unlike_sites_e": {"Cr1": 1.61, "Cr2": 1.86}, "mean_basin_volumes_Å3": {"Rb": 29.9, "Cr": 9.3, "Mo": 13.1, "F": 15.4}}, "structure": {"cell": {"a": 12.24, "b": 7.538, "c": 7.624, "beta": 124.22}, "sites": [["Rb", "4i", 0.394, 0, 0.6648], ["Cr", "2a", 0, 0, 0], ["Cr", "4e", 0.25, 0.25, 0], ["Mo", "2c", 0, 0, 0.5], ["F", "4i", 0.1181, 0, 0.39], ["F", "4i", 0.3118, 0, 0.0221], ["F", "8j", 0.1033, 0.2142, 0.6967], ["F", "8j", 0.1319, 0.1914, 0.0852]], "relaxed_in": "r²SCAN+U (U = 1 eV on Cr and 2.7 eV on Mo)", "starting_structure": "a calculated one from the Alexandria database"}, "ground_state": {"method": "r²SCAN+U", "program": "our DFT code", "energy_above_hull_meV_per_atom": 64, "magnetic_order": "ferrimagnetic"}, "notes_on_the_results": {"notes": ["The remaining notes are on the crystal's structure and ground state.", "The crystal's relaxation moved far from the starting structure.", "The crystal's relaxation began in space group R-3m with 18 atoms in the primitive cell, and didn't keep that symmetry.", "The lowest calculated mixture of competing phases rests on the fitted energy of Mo, with which that metal's compounds are usually off by 0.1 eV for each of its atoms, and seldom by over 0.3. Alloys and other metal-rich compounds of Mo are left out in r²SCAN+U, and one of them might lower the mixture.", "The crystal comes out as a metal with its U, which suits insulators: a U favours moments, and an order of charges or orbitals that would open a gap can be missed."]}, "run_times": {"this_property": ["Our DFT code, r²SCAN+U single point with Bader charges (18 atoms, 400 k-points, spin-polarised): 2.2 min on 16 vCPUs (Intel Xeon)."]}}